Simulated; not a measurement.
{"formula": "Y3FeSe", "space_group": "P2_1/m", "property": "Bader charges", "method": {"name": "r²SCAN, with Bader's analysis of the density", "program": "our DFT code", "known_error": "In our tests on over 100 crystals, our DFT code's and VASP's mean charges of an element differed by 0.01 e in the median, and by about 0.3 e at most, in perchlorates, where our DFT code's match a calculation with all the electrons."}, "notes": ["Sites are numbered by element in the order of the structure's list, and are given only where an element's atoms differ by 0.05 e or more.", "A Bader charge is not an oxidation state: in a salt it's usually smaller, and in an alloy it also counts how the atoms share the space.", "Our own script averages the atoms' charges, and gives any maximum of the density on a bond between two like atoms of a non-metal or metalloid to those atoms.", "Electrons between the atoms, as in an electride, count as an atom's unless the density has a maximum there.", "The remaining notes are on the crystal's structure and ground state.", "r²SCAN can give a metal moments that are too large, or that the real one lacks, and can choose the wrong order."], "values": {"mean_charges_e": {"Y": 1.17, "Fe": -1.72, "Se": -1.6}, "charges_of_unlike_sites_e": {"Y1": 1.23, "Y2": 0.8, "Y3": 1.48}, "mean_basin_volumes_Å3": {"Y": 21.7, "Fe": 26.3, "Se": 32.1}, "electrons_outside_the_atoms_per_formula_unit": 0.18}, "structure": {"cell": {"a": 8.433, "b": 3.738, "c": 8.461, "beta": 110.19}, "sites": [["Y", "2e", 0.0787, 0.25, 0.2464], ["Y", "2e", 0.3048, 0.25, 0.9559], ["Y", "2e", 0.6582, 0.25, 0.3876], ["Fe", "2e", 0.071, 0.25, 0.5833], ["Se", "2e", 0.6335, 0.25, 0.736]], "relaxed_in": "r²SCAN", "starting_structure": "a calculated one from the Alexandria database"}, "ground_state": {"method": "r²SCAN", "program": "our DFT code", "energy_above_hull_meV_per_atom": 86, "magnetic_order": "antiferromagnetic"}, "notes_on_the_results": {"notes": ["The density has maxima away from the nuclei, whose 0.18 electrons per formula unit belong to no atom."]}, "run_times": {"this_property": ["Our DFT code, r²SCAN single point with Bader charges (20 atoms, 198 k-points, spin-polarised): 1.7 min on 16 vCPUs (AMD EPYC)."]}}